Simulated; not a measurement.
{"formula": "LiTbS2", "space_group": "R-3m", "property": "band gap", "method": {"name": "HSE06, without phonons or spin–orbit coupling", "program": "our DFT code", "known_error": "In our tests on six semiconductors with 4f electrons in the core, HSE06's gap was narrower than the measured one, mostly an edge of absorption, by 0.35 eV on average and by up to 0.6."}, "notes": ["HSE06's band edges were sought on its k-mesh, at points where the ground state's bands lie at or near their edges, and where its own levels pointed to a narrower gap. So a place that symmetry doesn't fix is usually taken from those bands, and is only rough.", "Real 4f levels can lie within the gap, and absorb light below it.", "Coordinates of k are in the reciprocal axes of the conventional cell.", "The remaining notes are on the crystal's structure and ground state.", "Tb is calculated as trivalent, with its 4f electrons held in the core, so their moment and levels are left out. Its PAW file is pslibrary's, regenerated with an added f projector that was set by agreement with VASP."], "caution": "The crystal's structure or ground state is in some doubt; see the notes after the results.", "values": {"band_gap_eV": 2.8, "gap_type": "indirect", "valence_top_at": "near k = (0.04, 0.01, 0)", "conduction_bottom_at": "zone-boundary point k = (0, 0.5, 1)", "least_direct_gap_eV": 3.87, "least_direct_gap_at": "zone-boundary point k = (0, 0.5, 1)"}, "structure": {"cell": {"a": 3.925, "c": 18.534}, "sites": [["Li", "3a", 0, 0, 0], ["Tb", "3b", 0, 0, 0.5], ["S", "6c", 0, 0, 0.2501]], "relaxed_in": "r²SCAN", "starting_structure": "a calculated one from the Materials Project"}, "ground_state": {"method": "r²SCAN", "program": "our DFT code", "energy_above_hull_meV_per_atom": 0, "band_gap_eV": 2.29, "magnetic_order_without_4f_moments": "none"}, "notes_on_the_results": {"notes": ["The remaining notes are on the crystal's structure and ground state.", "Learned potentials relaxed some other structures of this formula and put them higher, and DFT didn't calculate them, so one may still be lower."]}, "run_times": {"this_property": ["Our DFT code, HSE06 single point with band energies (4 atoms, 108 k-points, bands at 3 k-points): 56 s on 16 vCPUs (Intel Xeon)."]}}